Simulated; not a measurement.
{"formula": "Lu2SnCl2", "space_group": "P-3m1", "property": "relaxed structure and formation energy", "method": {"name": "r²SCAN+rVV10", "program": "dft", "known_error": "On layered crystals in our tests, it missed measured formation enthalpies by 0.08 eV per atom and volumes by 1.9% on average. Its competing phases and elements may have used any of our builds. Put on one zero, their energies agreed within 0.13 meV per atom in nine of ten, but about one magnetic run in fifty ended in another state."}, "notes": ["The values with spin–orbit coupling rest on a further run, with no atom moved. All the others leave it out.", "The hull is built from a list of measured and predicted phases of these elements, in the same method. Most of those were relaxed by a learned potential and then loosely by DFT, which in a few left the potential's cell as it was.", "The states at the Fermi level are averaged over about 0.1 eV.", "Our list of phases has no other structure of this formula, so none was compared."], "values": {"formation_energy_eV_per_atom": -1.626, "energy_above_hull_meV_per_atom": 134, "cohesive_energy_eV_per_atom": 4.68, "band_gap_eV": 0.0, "states_at_fermi_level_per_eV_per_atom": 0.17, "unenhanced_sommerfeld_coefficient_mJ_per_K2_per_mol_of_atoms": 0.4, "density_g_per_cm3": 6.75, "volume_Å3_per_atom": 26.56, "magnetic_order": "none", "formation_energy_with_spin_orbit_eV_per_atom": -1.623, "band_gap_with_spin_orbit_eV": 0.0, "states_at_fermi_level_with_spin_orbit_per_eV_per_atom": 0.16, "dimensions_of_bonding": 2, "is_polar": false, "nearest_neighbours_Å": {"Lu–Cl": 2.78, "Lu–Sn": 2.93}, "neighbours": {"Lu": "3 Cl at 2.78 Å and 3 Sn at 2.93 Å", "Sn": "6 Lu at 2.93 Å [octahedron]", "Cl": "3 Lu at 2.78 Å"}, "lowest_mixture_of_other_formulas": [{"formula": "LuCl3", "space_group": "R-3", "share_of_atoms": 0.5, "formation_energy_eV_per_atom": -2.621, "structure_is_by_analogy": true}, {"formula": "Lu6Sn5", "space_group": "Ibam", "share_of_atoms": 0.275, "formation_energy_eV_per_atom": -0.762, "structure_is_by_analogy": true}, {"formula": "Lu5Sn3Cl", "space_group": "P6_3/mcm", "share_of_atoms": 0.225, "formation_energy_eV_per_atom": -1.067, "structure_is_by_analogy": true}], "energy_above_that_mixture_meV_per_atom": 134}, "structure": {"cell": {"a": 4.098, "c": 9.131}, "sites": [["Lu", "2d", "1/3", "2/3", 0.189], ["Sn", "1a", 0, 0, 0], ["Cl", "2d", "1/3", "2/3", 0.651]], "relaxed_in": "r²SCAN+rVV10", "before_relaxation": {"source": "a guess, made by putting other elements into a structure that a learned potential had relaxed, and scaling its cell", "space_group": "P-3m1", "cell": {"a": 4.131, "c": 9.82}, "sites": [["Lu", "2d", "1/3", "2/3", 0.1658], ["Sn", "1a", 0, 0, 0], ["Cl", "2d", "1/3", "2/3", 0.6791]]}}, "notes_on_the_results": {"notes": ["DFT reaches this structure both by itself and after a learned potential has taken the relaxation's first steps. No distortion of lower symmetry was looked for, except any that an order of spins or orbitals brings, so the crystal may be unstable against one.", "Through its 3 Cl, Lu shares corners with 6 Lu (Lu–Cl–Lu 95°). That count leaves out Sn.", "The strongest bonds, judged by their lengths, form layers, and the shortest contact between those is Cl–Cl at 3.63 Å.", "The formation energy is relative to hcp Lu (ferromagnetic in r²SCAN+rVV10, unlike the real metal; the moments lower that metal by about 25 meV per Lu atom), grey Sn and Cl₂ molecules.", "No lower state came from starting with parallel spins.", "It has no gap, as the valence and conduction bands overlap, by at least 0.24 eV.", "With spin–orbit coupling it has no gap, as the valence and conduction bands overlap by at least 0.32 eV. Without it there is none, as they overlap by at least 0.24 eV. The two overlaps come from different k-points, so a change in them needn't all be the coupling's."]}, "run_times": {"relaxation_and_ground_state": ["The learned potential PET-MAD, first guess at the structure, which DFT may not use (5 atoms): 10 s on 4 vCPUs (AMD EPYC).", "r²SCAN+rVV10 single point, 5 runs (5 atoms): from 5 s (243 k-points, light settings) to 11 s (243 k-points, spin-polarised, light settings) on 4 vCPUs (Intel Xeon), summing to 40 s.", "r²SCAN+rVV10 relaxation, 3 runs (5 atoms): from 5 s (144 k-points, 2 steps) to 15 s (324 k-points, 6 steps) on 4 vCPUs (Intel Xeon), summing to 30 s.", "r²SCAN+rVV10 relaxation (5 atoms, 882 k-points, 5 steps): 13 s on 16 vCPUs (Intel Xeon).", "r²SCAN+rVV10 single point with band energies, 2 runs (5 atoms, 450 k-points): 9 s (bands at 202 k-points) and 13 s (bands at 639 k-points) on 16 vCPUs (Intel Xeon).", "r²SCAN+rVV10 single point with band energies (5 atoms, 450 k-points, bands at 19 k-points): 11 s on 4 vCPUs (Intel Xeon).", "r²SCAN+rVV10 single point with density of states (5 atoms, 196 k-points, 1,568-point k-mesh for the density of states): 12 s on 4 vCPUs (Intel Xeon).", "r²SCAN+rVV10+SOC single point with density of states (5 atoms, 196 k-points, 1,568-point k-mesh for the density of states): 12 s on 16 vCPUs (Intel Xeon).", "r²SCAN+rVV10+SOC single point with band energies (5 atoms, 196 k-points, bands at 10 k-points): 9 s on 16 vCPUs (Intel Xeon).", "Together these used 22 vCPU-minutes."]}}